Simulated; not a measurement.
{"formula": "BaCaMnTe3", "space_group": "Cmcm", "property": "magnetocrystalline anisotropy and orbital moments", "method": {"name": "r²SCAN with spin–orbit coupling, in the projected form, by second variation", "program": "dft", "known_error": "On insulators with first-row d³ or high-spin d⁵ ions in our tests, it missed the measured anisotropy by up to 0.35 meV per magnetic atom. On eight of those in the DFT code, second variation missed by up to 0.13 meV, which was half of that crystal's measured value, and gave the wrong sign for one with a tiny anisotropy. r²SCAN has no unique form for spins that can tilt. On 60 random magnets with small cells, in the DFT code but with older PAW data and coarser k-meshes, the spin–orbit part in its multicollinear form, which we trust less, differed from the projected form's by a median of 21%, and had the other sign for 6. In the projected form, second variation came within 10% of self-consistent runs for 56 of the 58 of those that had both."}, "notes": ["In the calculated order, spins are opposed in all of the Mn–Mn pairs at 4.56 Å and in none at 5.92 Å. The real crystal's pattern can be another.", "The anisotropy is for 0 K, and includes the dipolar energy. We haven't tested the orbital moments against measurements.", "An element's sites are numbered as they come in the structure.", "The remaining notes are on the crystal's structure and ground state.", "Without a U, the gap in r²SCAN+rVV10 of a compound with moments on an open d shell can be several times too narrow.", "With spin–orbit coupling a gap in r²SCAN+rVV10 is usually too narrow, so it needn't be nearer the real one than the gap without.", "r²SCAN+rVV10 can choose the wrong magnetic order, or give one to a crystal that really has none."], "caution": "Some of these results are doubtful; see the notes after them.", "values": {"anisotropy_constant_MJ_per_m3": 0.1, "anisotropy_energy_meV_per_magnetic_atom": 0.13, "easy_axis": "[1 −0.01 0]", "hard_axis": "c", "direction_is_clear_of_the_known_error": false, "orbital_moments_μB": {"spins along [1 −0.01 0]": {"Mn": 0.037, "Te2": 0.002}, "spins along [0.09 1 0]": {"Mn": 0.034, "Te2": 0.004}}}, "structure": {"cell": {"a": 4.559, "b": 15.016, "c": 11.677}, "sites": [["Ba", "4c", 0, 0.2487, 0.25], ["Ca", "4a", 0, 0, 0], ["Mn", "4c", 0, 0.532, 0.25], ["Te", "4c", 0, 0.9273, 0.25], ["Te", "8f", 0, 0.3604, 0.565]], "relaxed_in": "r²SCAN+rVV10", "starting_structure": "a calculated one from the Open Quantum Materials Database"}, "ground_state": {"method": "r²SCAN+rVV10", "program": "dft", "energy_above_hull_meV_per_atom": 10, "magnetic_order": "antiferromagnetic"}, "notes_on_the_results": {"notes": ["Spin–orbit coupling is added to the collinear state by second variation. In r²SCAN the spin moments within atomic spheres are Mn ±4.28 μB. Without spin–orbit coupling, and on a rough k-mesh, the gap is about 1.8 eV.", "The easiest direction comes out as [1 −0.01 0]. Spins along [0.09 1 0] cost 0.127 meV per magnetic atom more, and along c, the hardest, 0.369. The barrier between the first two is K = 0.102 MJ/m³. In our tests on insulators semilocal functionals have missed by as much as this K, so which direction is easiest is in some doubt. The order has less symmetry than the crystal, and this is for the domain whose spins are reversed by the shortest step along [1 −1 0] and kept by that along [110].", "In meV per magnetic atom, the energy along [0.09 1 0] less that along [1 −0.01 0] is made of +0.165 from spin–orbit coupling in second variation and −0.037 from the dipolar fields between the atoms (without a sample's shape). Half the change in each element's spin–orbit energy is Ba +0.007, Ca +0.000, Mn +0.034, Te +0.112. That splits what two elements cause together equally between them, and would add up to the first part if second order were exact.", "Orbital moments are means over a site's atoms, projected on orthogonalised (Löwdin) atomic orbitals, in second variation, and positive where parallel to the atom's spin.", "The dipolar part is summed over the spin density of the run without spin–orbit coupling. It leaves out each atom's field on itself, taking an atom to be all the points that lie nearest to it.", "In its projected form, r²SCAN sees the spin density only along the direction that is being tested, so a tilt of the spins away from that direction has no exchange field.", "The finest k-mesh has 96 points, with a smearing of 0.05 eV. The directions are compared by their free energies at that smearing. The PAW data and the cutoff, of 528 eV, are the defaults of the DFT code.", "The remaining notes are on the crystal's structure and ground state.", "The ground state's band edges weren't searched for again with spin–orbit coupling, so its gap with that may be too wide."]}, "run_times": {"this_property": ["r²SCAN single point (24 atoms, 12 k-points, spin-polarised): 15 s on 8 vCPUs (Intel Xeon).", "NumPy and SciPy, dipolar sum over the spin density: 11 s on 8 vCPUs (Intel Xeon).", "r²SCAN single point with force-theorem magnetic anisotropy, continued from the converged state, 2 runs (24 atoms, 12 k-points, spin-polarised): 91 s and 3.9 min (96-point k-mesh for the non-self-consistent bands) on 8 vCPUs (Intel Xeon).", "Together these used 47 vCPU-minutes."]}}